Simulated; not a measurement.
{"formula": "Ag4SF", "space_group": "P-1", "property": "band gap under pressure", "method": {"name": "r²SCAN, from cells of slightly less and more volume with the shape and atoms relaxed, at 0 K", "program": "dft", "known_error": "In our tests of r²SCAN on nine mostly stiff crystals without moments, the gap's dE/d ln V was on average 1.0 eV from the measured one and its dE/dP 7 meV per GPa, though a soft crystal's error per GPa can be many times that."}, "notes": ["The remaining notes are on the crystal's structure and ground state.", "r²SCAN puts Cu's and Ag's filled d levels too high, so such a compound's gap is typically 0.6 to 1.1 eV too narrow, and can close."], "caution": "Some of these results are doubtful; see the notes after them.", "values": {"gap_slope_with_pressure_meV_per_GPa": 2.6, "gap_slope_with_log_volume_eV": -0.17, "least_direct_gap_slope_with_log_volume_eV": 2.18, "hydrostatic_bulk_modulus_GPa": 63.1}, "structure": {"cell": {"a": 6.094, "b": 6.18, "c": 6.79, "alpha": 64.32, "beta": 73.22, "gamma": 63.03}, "sites": [["Ag", "2i", 0.0236, 0.2287, 0.1114], ["Ag", "2i", 0.0691, 0.2339, 0.6889], ["Ag", "2i", 0.3118, 0.8361, 0.4829], ["Ag", "2i", 0.3629, 0.7828, 0.0147], ["S", "2i", 0.2783, 0.3002, 0.2865], ["F", "2i", 0.3477, 0.4232, 0.7201]], "relaxed_in": "r²SCAN", "starting_structure": "a calculated one from the Alexandria database"}, "ground_state": {"method": "r²SCAN", "program": "dft", "energy_above_hull_meV_per_atom": 29, "band_gap_eV": 0.16, "magnetic_order": "none"}, "notes_on_the_results": {"notes": ["With 1% less and more volume (steps of 0.01 in ln V), and the shape and atoms relaxed, the pressure changes by +0.65 and −0.61 GPa, which is a bulk modulus of 63.1 GPa. Each 1% of volume changes a by 0.53%, b by 0.23% and c by 0.53%, and the angles too.", "The r²SCAN gap changes by +3 meV when squeezed and by 0 meV when stretched, so dE/d ln V is −0.17 eV and dE/dP is 2.6 meV per GPa. The two sides differ, so that slope is rough.", "The least direct gap changes by −20 meV when squeezed and by +23 meV when stretched, so its dE/d ln V is 2.18 eV and its dE/dP is −34.6 meV per GPa.", "A slope of under 1 eV in the volume is within the method's error, so even its sign is unsure."]}, "run_times": {"this_property": ["r²SCAN relaxation in a fixed cell, 11 runs (12 atoms, 180 k-points): from 27 s (1 step) to 67 s (5 steps) on 16 vCPUs (Intel Xeon), summing to 7.0 min.", "r²SCAN single point with band energies, 3 runs (12 atoms, 120 k-points, bands at 341 k-points): 9 to 22 s each on 16 vCPUs, summing to 40 s.", "Together these used 2.1 vCPU-hours."]}}